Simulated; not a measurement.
{"formula": "MnAl10", "space_group": "Fd-3m", "property": "surface energy and work function", "of": {"face": "(1 0 0)", "terminations": ["4 Al, with Al at 0.66 Å beneath it as cut", "2 Al, with 4 Al at 0.73 Å beneath it as cut"]}, "method": {"name": "r²SCAN on a slab", "program": "dft", "known_error": "In our r²SCAN tests on four faces of Fe and Ni, work functions were 0.25 to 1.0 eV too low, and Fe's mean surface energy matched measurement; other magnets' are untested."}, "notes": ["The slab was started in the crystal's magnetic order, and no other was tried at the face.", "The surface stress is rough: in our test on one face of a metal, it went from 0.8 to 1.9 N/m with the mesh and the thickness.", "The moments are sizes, for each element's outermost atoms, however deep those lie. Each is within a sphere whose radius is about 0.4 of its atom's shortest bond, so a change in that bond at the face changes the value by that alone.", "The cut breaks 37.3 Al–Al (2.65 to 3.04 Å) and 5.9 Mn–Al (2.53 to 2.79 Å) bonds per nm², for the two new faces together.", "The slab's two sides differ, so its energy and stress are their means, and any pair of numbers is in the order of the terminations.", "The slab is bare and stoichiometric. A learned potential (PET-OMat) chose its cut and starting positions, from which r²SCAN relaxed it, with its middle held. A reconstruction may have been missed, and no other thickness was tried.", "The remaining notes are on the crystal's structure and ground state.", "r²SCAN can give a metal moments that are too large, or that the real one lacks, and can choose the wrong order."], "structure": {"origin_choice": 2, "cell": {"a": 14.267}, "sites": [["Mn", "16c", 0, 0, 0], ["Al", "16d", 0.5, 0.5, 0.5], ["Al", "48f", 0.2628, 0.125, 0.125], ["Al", "96g", 0.0594, 0.0594, 0.8237]], "relaxed_in": "r²SCAN", "starting_structure": "a guess, made by putting other elements into another crystal's structure, and relaxing or resizing it with learned potentials", "slab": {"atoms": 88, "thickness_A": 14.3, "surface_cell": {"a": 10.09, "b": 10.09, "gamma": 90.0}}}, "values": {"mean_surface_energy_J_per_m2": 0.98, "work_function_eV": [4.25, 4.35], "mean_tensile_surface_stress_averaged_over_directions_N_per_m": 2.4, "outer_atoms_move_out_from_slab_middle_A": [{"Al": -0.01}, {"Al": -0.01}], "moment_within_spheres_of_topmost_atoms_μB": [{"Mn": 2.77}, {"Mn": 2.1}], "their_moment_within_spheres_in_the_crystal_μB": [{"Mn": 2.25}, {"Mn": 2.25}]}, "ground_state": {"method": "r²SCAN", "program": "dft", "energy_above_hull_meV_per_atom": 59, "magnetic_order": "ferromagnetic"}, "notes_on_the_results": {"notes": ["Another cut of this face gives 1.06 J/m², as the mean of its two sides."]}, "run_times": {"this_property": ["The learned potential PET-OMat, first guess at the structure, which DFT may not use (44 atoms): 11 s on 4 vCPUs (AMD EPYC).", "The learned potential PET-OMat, screening and relaxations of candidate slabs, 5 runs: from 8 s (at most 96 atoms) to 4.7 min (at most 200 atoms, 5 faces) on 16 vCPUs (AMD EPYC), summing to 10 min.", "r²SCAN relaxation in a fixed cell, 6 runs (spin-polarised, cell with vacuum, 5 steps): from 83 s (88 atoms, 16 k-points) to 4.4 min (132 atoms, 12 k-points) on 16 vCPUs (AMD EPYC), summing to 17 min.", "r²SCAN single point, 9 runs (spin-polarised): from 88 s (88 atoms, 36 k-points, cell with vacuum) to 5.5 min (132 atoms, 24 k-points, cell with vacuum) on 16 vCPUs (AMD EPYC), summing to 28 min.", "Together these used 15 vCPU-hours.", "These runs were for 6 cuts of its faces together."]}}